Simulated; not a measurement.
{"material": "amorphous Fe₈₀B₁₂Nb₈", "nominal_atomic_percent": {"B": 12.0, "Fe": 80.0, "Nb": 8.0}, "how_its_cells_were_made": "The learned potential PET-OMat-S 1.0 cooled 4 melts of about 100 atoms (starting temperature 2700 to 3400 K) at 75 to 93 K/ps, with its pressure corrected to DFT's, to 45% of their starting temperature, and then to 300 K in a few ps. VASP, in r²SCAN at one k-point, with collinear spin from a ferromagnetic start, then relaxed each glass's atoms and volume at 0 K. So fast a quench leaves more disorder than a real glass has, and the composition may really crystallise or unmix.", "cell": "Number 3 of 4. One cell's values scatter about the glass's.", "atoms_in_the_cell": {"B": 12, "Fe": 80, "Nb": 8}, "structure": {"method": "A learned potential's quench, relaxed in r²SCAN by VASP.", "cubic_cell_side_angstrom": 10.521, "positions_angstrom": {"B": [[8.6, 7.01, 4.07], [1.73, 6.96, 1.11], [3.22, 4.82, 6.5], [2.75, 3.02, 10.5], [5.06, 2.78, 3.19], [4.59, 7.07, 2.99], [8.14, 9.26, 10.43], [9.35, 0.52, 6.42], [7.93, 2.08, 9.17], [6.99, 9.72, 3.48], [8.21, 3.22, 4.99], [0.36, 4.43, 5.58]], "Fe": [[9.53, 4.36, 1.31], [2.99, 5.83, 2.79], [6.03, 6.67, 1.48], [7.41, 10.07, 6.89], [7.34, 5.27, 4.76], [2.11, 8.73, 0.1], [6.35, 1.18, 3.23], [10.05, 6.58, 5.56], [3.86, 7.27, 0.87], [3.08, 6.84, 6.99], [6.38, 7.47, 4.07], [8.01, 2.37, 0.73], [5.27, 8.96, 2.48], [6.12, 3.23, 5.04], [6.03, 1.54, 7.18], [2.7, 0.94, 0.71], [0.08, 0.17, 4.77], [3.85, 7.87, 4.83], [9.85, 8.69, 9.3], [2.9, 3.91, 8.49], [7.99, 8.21, 2.34], [4.65, 3.38, 6.87], [1.04, 5.49, 7.4], [4.02, 0.61, 2.7], [9.53, 2.22, 3.08], [5.41, 4.9, 2.96], [1.85, 4.86, 1.01], [1.17, 3.99, 3.37], [1.41, 8.25, 5.67], [10.1, 2.43, 5.35], [7.92, 5.79, 2.49], [1.84, 1.74, 3.57], [6.95, 4.52, 0.69], [8.98, 0.25, 8.49], [3.33, 9.17, 6.87], [3.3, 3.14, 2.09], [0.21, 6.46, 10.15], [6.25, 8.44, 0.02], [2.63, 10.43, 4.92], [7.5, 8.37, 8.51], [1.96, 5.76, 5.01], [6.91, 10.37, 1.4], [2.89, 10.21, 8.96], [4.37, 1.73, 9.37], [7.35, 3.37, 2.92], [7.76, 7.12, 6.29], [1.83, 1.91, 8.93], [4.64, 5.51, 8.12], [0.97, 0.13, 7.19], [9.95, 2.13, 9.45], [5.51, 7.67, 6.94], [9.22, 0.36, 0.6], [6.76, 4.88, 7.18], [0.9, 0.06, 2.29], [5.46, 2.19, 1.07], [6.5, 6.21, 9.33], [8.39, 6.85, 0.21], [8.3, 9.03, 4.89], [4.94, 5.73, 5.46], [4.32, 1.7, 4.87], [3.59, 1.01, 7.09], [8.9, 10.47, 2.92], [4.14, 7.96, 9.06], [9.33, 6.66, 8.1], [9.48, 4.57, 4.0], [3.66, 3.97, 4.39], [2.47, 6.26, 9.52], [7.9, 1.09, 4.97], [10.41, 8.53, 3.84], [9.03, 4.6, 6.5], [8.29, 2.34, 7.16], [1.41, 8.15, 8.26], [4.49, 9.98, 0.35], [0.79, 4.19, 9.61], [0.16, 3.19, 7.53], [5.24, 9.92, 8.21], [9.75, 8.86, 6.82], [6.72, 0.53, 9.65], [6.23, 3.33, 9.11], [0.73, 0.04, 9.95]], "Nb": [[0.13, 6.34, 2.64], [10.27, 8.62, 1.22], [2.47, 8.53, 2.82], [4.43, 4.7, 0.21], [8.67, 4.4, 9.18], [2.07, 2.8, 6.02], [0.7, 2.41, 1.08], [5.43, 9.97, 5.28]]}}, "density": {"method": "The volume that VASP's r²SCAN gave after the learned potential's quench.", "known_error": "Against 31 measured amorphous metals it was 3% high on average, and its root-mean-square error in a change was 9%.", "g_per_cm3": 7.61}}